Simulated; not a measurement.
{"property": "core-level binding energies and their shifts (XPS)", "molecule": "SnEt4", "molecule_name": "tetraethyltin", "structure_from": "One conformer of a single free molecule, which r²SCAN+rVV10 in our DFT code relaxed from the learned potential OrbMol's. Some such vapours are largely dimers, and some of these compounds may never have been made.", "series": ["Core levels of compounds of Sn, as free molecules, changing the ligands"], "definition": "A binding energy is the energy that takes one electron out of that atom's core shell, with the other electrons relaxed and the nuclei held, as in the main line of an X-ray photoelectron spectrum (XPS). It counts from the vacuum level. A shift is this line less the other, so that a positive one is a higher binding energy. Its initial-state part is the change in the depth of the shell's Kohn–Sham level without a hole, and its final-state part is the rest, which is negative where the hole is better screened. Satellites, multiplets and vibrations are left out.", "method": "Plane-wave PAW DFT in VASP 6.6.1, in r²SCAN, HSE06, RPBE and PBEsol, all on that one structure, with a cutoff of 450 eV, real-space projectors, Gaussian smearing of 0.05 eV and a cube 18 Å wide, with the Coulomb kernel cut off. The PAW files are Sn_d, C and H. Each energy is the difference of two self-consistent total energies, with and without the hole (ΔSCF). The hole is spherical and has no spin, and the rest of the core is frozen. The runs have no spin. The electron leaves the molecule. With a hole the bands' fillings are held, with few or no empty bands, so VASP's warnings of too few bands and of their order are expected. The energy is minimised until a step gains under 3 meV, or for at most 40 steps (twice, if those still gain over 30), in PBEsol from the ground state's orbitals, and then in each other functional from the last one's. That aims at the state which grows out of the ground state, though where the hole pulls an empty level down, electrons can drift into it. Charges are Bader's, from critic2, and count the hole's own. They're only a rough guide to a shift, since a hole makes its atom's basin swell, and the border between two atoms of one element moves easily.", "scale": "The calculation gives only differences, so each functional is made to match one measured line of each element, which no shift depends on: Sn 3d5/2 at 484.9 eV from the Fermi level in white tin (as given by the X-Ray Data Booklet), with HSE06 made to match r²SCAN on SnMe4 gas instead; C 1s at 290.84 eV in CH4 gas (as given by Wang and Chong, 2025). ", "known_errors": "Our lab check was on free molecules. r²SCAN missed 90 measured shifts between two gases or two atoms of one by 0.14 eV on average, or 7% of their mean size (HSE06 by 0.16 eV, RPBE by 0.21 eV and PBEsol by 0.17 eV), and by 0.8 at most, and had the right sign in 86 of the 86 of 0.2 eV or more. That met our own marks. The scale of Sn is set in a metallic crystal, and carries over to other materials less well. On such scales r²SCAN's binding energies of gases were off from measurements by -0.1 to +0.1 eV for Sn, -1.2 to -0.3 eV for Ti, -1.1 to -0.3 eV for Cr, +0.3 to +0.4 eV for Fe and +0.2 to +0.9 eV for Co (at most 0.3%), and no other element was tested. A distance between such a line and another element's has that error too, and shifts between like compounds should be surer. On the molecules by which we chose the PAW files, r²SCAN's shifts differed on average from those of all-electron PySCF, whose whole core relaxes, by 0.03 eV for Sn (1%; 5 molecules; 0.17 eV in the final-state part alone) and 0.05 eV for C (1%; 10 molecules; 0.03 eV in the final-state part alone). A line also depends on its structure: bonds 0.02 Å shorter moved one molecule's Hf 4f by 0.22 eV.", "lines": [{"line": "Sn 3d5/2", "atom": "Sn1", "which_is": "Sn bonded to 4 C", "atoms_like_it_with_itself": 1, "bond_lengths_ang": {"C": [2.17, 2.17, 2.17, 2.17]}, "binding_energy_eV": {"r²SCAN": 490.81, "HSE06": 490.82, "RPBE": 490.67, "PBEsol": 490.71}, "shifts": [{"from": "free SnMe4's Sn bonded to 4 C", "eV": {"r²SCAN": -0.46, "HSE06": -0.46, "RPBE": -0.46, "PBEsol": -0.47}, "initial-state_part_in_r²SCAN_eV": -0.19, "final-state_part_in_r²SCAN_eV": -0.27}], "in_r²SCAN": {"bader_charge_without_and_with_the_hole_e": [1.48, 1.54]}}, {"line": "C 1s", "atom": "C2", "which_is": "C bonded to 3 H and C", "atoms_like_it_with_itself": 4, "bond_lengths_ang": {"H": [1.09, 1.09, 1.09], "C": [1.53]}, "binding_energy_eV": {"r²SCAN": 290.35, "HSE06": 290.36, "RPBE": 290.3, "PBEsol": 290.36}, "shifts": [{"from": "free CH4's C bonded to 4 H", "eV": {"r²SCAN": -0.49, "HSE06": -0.48, "RPBE": -0.54, "PBEsol": -0.48}, "initial-state_part_in_r²SCAN_eV": 0.31, "final-state_part_in_r²SCAN_eV": -0.8}], "in_r²SCAN": {"bader_charge_without_and_with_the_hole_e": [0.12, -1.07]}}, {"line": "C 1s", "atom": "C3", "which_is": "C bonded to 2 H, C and Sn", "atoms_like_it_with_itself": 4, "bond_lengths_ang": {"H": [1.09, 1.09], "C": [1.53], "Sn": [2.17]}, "binding_energy_eV": {"r²SCAN": 289.45, "HSE06": 289.5, "RPBE": 289.41, "PBEsol": 289.58}, "shifts": [{"from": "free CH4's C bonded to 4 H", "eV": {"r²SCAN": -1.39, "HSE06": -1.34, "RPBE": -1.43, "PBEsol": -1.26}, "initial-state_part_in_r²SCAN_eV": 0.23, "final-state_part_in_r²SCAN_eV": -1.62}], "in_r²SCAN": {"bader_charge_without_and_with_the_hole_e": [-0.33, -1.17]}}], "agreement_of_the_functionals": {"shifts_whose_sign_they_agree_on": 3, "shifts_whose_sign_they_disagree_on": 0, "their_mean_span": "0.08 eV, or 10% of the shifts' mean size"}, "structure": {"about": "In Å. The atoms with lines are numbered.", "atoms": ["Sn1 0.00 0.00 0.00", "C2 1.81 -2.38 0.81", "C3 -0.33 2.03 0.70", "C 0.84 2.95 0.36", "H 1.77 2.61 0.82", "H 1.01 3.00 -0.72", "H 0.66 3.97 0.70", "H -1.26 2.39 0.25", "H -0.50 1.99 1.78", "C -0.72 0.87 -2.87", "C 0.38 0.11 -2.13", "H -1.69 0.39 -2.74", "H -0.81 1.89 -2.51", "H -0.53 0.92 -3.95", "H 1.35 0.59 -2.28", "H 0.48 -0.91 -2.52", "C 1.70 -0.87 1.03", "H 2.67 -2.81 1.34", "H 1.92 -2.63 -0.25", "H 0.92 -2.91 1.17", "H 1.60 -0.64 2.09", "H 2.60 -0.37 0.68", "C -1.84 -2.40 -0.71", "C -1.75 -1.25 0.30", "H -0.97 -3.06 -0.66", "H -1.88 -2.02 -1.74", "H -2.72 -3.01 -0.55", "H -2.63 -0.61 0.23", "H -1.72 -1.64 1.32"]}, "run_times": ["the ground state of a molecule in VASP, in PBEsol and then RPBE and then r²SCAN and then HSE06 (29 atoms): 648 s on 16 vCPUs (Intel Xeon).", "a core hole of a molecule in VASP, in PBEsol and then RPBE and then r²SCAN and then HSE06, 3 runs (29 atoms): 195 to 250 s each on 16 vCPUs (AMD EPYC, Intel Xeon)."]}